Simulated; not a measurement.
{"formula": "ErCu3Fe4O12", "space_group": "Im-3", "property": "surface energy and band edges", "of": {"face": "(1 0 0)", "terminations": ["2 O, with 2 O at 0.21 Å and 4 Fe at 0.63 Å beneath it as cut", "ErCu3O4, with 2 O at 1.21 Å beneath it as cut"]}, "method": {"name": "r²SCAN+U (U = 2.5 eV on Fe) on a slab", "program": "our DFT code"}, "notes": ["The cut breaks 7.4 Cu–O (1.86 Å), 7.4 Er–O (2.56 Å) and 7.4 Fe–O (1.99 Å) bonds per nm², for the two new faces together.", "The slab's two sides differ, so its energy and stress are their means, and any pair of numbers is in the order of the terminations.", "With a U, the d or f electrons at a face may have several states, and no other was sought.", "The slab is bare and stoichiometric. A learned potential (PET-OMat) chose its cut.", "The remaining notes are on the crystal's structure and ground state.", "The measured crystal that matches it was made under high pressure, and may be only metastable at normal pressure.", "Er is calculated as trivalent, with its 4f electrons held in the core, so their moment and levels are left out. Its PAW file is pslibrary's, regenerated with an added f projector that was set by agreement with VASP.", "r²SCAN binds monovalent Cu in oxides too weakly against divalent Cu and the metal, by about 0.1 eV for each Cu atom in our test against measurement. So it makes Cu₂O unstable against CuO and Cu, though the real one is stable.", "In our tests on oxides, the gap in r²SCAN with a U missed measured ones by 0.5 eV on average, and was about as often too wide as too narrow.", "r²SCAN+U can choose the wrong magnetic order, or give one to a crystal that really has none."], "caution": "Some of these results are doubtful; see the notes after them.", "values": {"mean_surface_energy_J_per_m2": null, "ionisation_energy_eV": null, "electron_affinity_eV": null}, "structure": {"cell": {"a": 7.353}, "sites": [["Er", "2a", 0, 0, 0], ["Cu", "6b", 0, 0.5, 0.5], ["Fe", "8c", 0.25, 0.25, 0.25], ["O", "24g", 0, 0.1643, 0.3075]], "relaxed_in": "r²SCAN+U (U = 2.5 eV on Fe)", "starting_structure": "a measured one from the Crystallography Open Database", "slab": {"atoms": 120, "thickness_A": 22.1, "surface_cell": {"a": 7.35, "b": 7.35, "gamma": 90.0}}}, "ground_state": {"method": "r²SCAN+U", "program": "our DFT code", "energy_above_hull_meV_per_atom": 33, "magnetic_order_without_4f_moments": "antiferromagnetic"}, "notes_on_the_results": {"notes": ["As cut, the slab has an electric field inside, from a polar cut or from charge that passes between its sides, and it wasn't relaxed. Another termination of this face needn't have one. Such a field tilts a slab's levels, and makes its energy depend on its thickness. So its figures are unreliable, and none is given as a value."], "on_the_method": {"known_error": "None applies, since it gives no value."}}, "run_times": {"this_property": ["The learned potential PET-OMat, first guess at the structure, which DFT may not use (40 atoms): 11 s on 4 vCPUs (AMD EPYC).", "The learned potential PET-OMat, screening and relaxations of candidate slabs, 5 runs: from 11 s (at most 96 atoms) to 2.9 min (at most 196 atoms, 2 faces) on 16 vCPUs (Intel Xeon), summing to 10 min.", "Our DFT code, r²SCAN+U single point, 17 runs (spin-polarised): from 50 s (80 atoms, 9 k-points, cell with vacuum) to 20 min (120 atoms, 64 k-points, cell with vacuum) on 16 vCPUs, summing to 1.7 h.", "Our DFT code, r²SCAN+U single point, 3 runs (40 atoms, spin-polarised): from 48 s (36 k-points) to 70 s (32 k-points) on 4 vCPUs (Intel Xeon), summing to 2.9 min.", "Our DFT code, r²SCAN+U single point, 3 runs (spin-polarised, cell with vacuum): from 14 min (240 atoms, 9 k-points) to 62 min (240 atoms, 30 k-points) on 32 vCPUs, summing to 93 min.", "Our DFT code, r²SCAN+U relaxation in a fixed cell, 7 runs (spin-polarised, cell with vacuum): from 3.7 min (80 atoms, 9 k-points, 7 steps) to 18 min (160 atoms, 4 k-points, 16 steps) on 16 vCPUs, summing to 60 min.", "Our DFT code, r²SCAN+U relaxation in a fixed cell, 3 runs (spin-polarised, cell with vacuum): from 13 min (160 atoms, 12 k-points, 6 steps) to 45 min (240 atoms, 12 k-points, 7 steps) on 32 vCPUs, summing to 72 min.", "Our DFT code, r²SCAN+U single point with band energies, 2 runs (120 atoms, spin-polarised, cell with vacuum): 5.5 min (16 k-points, bands at 20 k-points) and 16 min (48 k-points, bands at 14 k-points) on 16 vCPUs (AMD EPYC).", "Our DFT code, r²SCAN+U single point with band energies (40 atoms, 3×3×3 k-mesh, bands at 1 k-point, spin-polarised): 22 s on 4 vCPUs (Intel Xeon).", "Our DFT code, r²SCAN+U single point with band energies, 2 runs (240 atoms, bands at 14 k-points, spin-polarised, cell with vacuum): 15 min (9 k-points) and 72 min (30 k-points) on 32 vCPUs.", "Our DFT code, HSE06 single point with band energies (40 atoms, 3×3×3 k-mesh, bands at 2 k-points, spin-polarised): 3.8 min on 32 vCPUs (AMD EPYC).", "Our DFT code, HSE06 single point, with its SCF unconverged, 2 runs (80 atoms, spin-polarised, cell with vacuum): 15 min (6 k-points) and 36 min (9 k-points) on 32 vCPUs.", "Our DFT code, HSE06 single point, 2 runs (80 atoms, spin-polarised, cell with vacuum): 3.2 h (6 k-points) and 5.9 h (9 k-points) on 32 vCPUs (Intel Xeon).", "Together these used 507 vCPU-hours.", "These runs were for 5 cuts of its faces together."]}}